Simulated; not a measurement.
{"formula": "CaLaNi4", "space_group": "F-43m", "property": "orbital make-up of the electronic states", "method": {"name": "r²SCAN, with Löwdin's projections of the states", "program": "our DFT code", "known_error": "In our tests on 61 crystals, our DFT code and VASP agreed within 0.05 eV on a centre and 1 point on a share nine times in ten, but another choice of orbitals often changes a share by 10 to 60% of itself, and typically moves a centre by 0.1 eV, or by 0.3 for an early metal's d and 0.7 for a metal's p."}, "notes": ["Our DFT code projects the states on free atoms' orbitals, made orthogonal by Löwdin's method, and our own script averages over energy, so counts and shares are approximate.", "A shell's centre is the mean energy of the middle 80% of its filled states, over all its element's atoms, and its marks are the means around their 10% and 90% points. Its count includes its share of the bonds, so a formally empty shell has one too.", "Energies are from the Fermi level, and states are counted down to −12 eV, or −17 for La 5d. A shell may have gaps between its marks, so its centre is a mean and needn't be a level. Weight in a distant band can pull a mark far out, and the centre too.", "Densities of states are of both spins, and are converged to about 5%, except beside narrow peaks and in dips. Those at the Fermi level are averaged over about 0.1 eV, so beside a steep edge they take in its tail.", "The rest of the states lies in shells that aren't named, such as most elements' outer s, or in no orbital, as between the atoms. Most metals' empty p shells aren't projected on, so their neighbours' counts and shares take in part of that weight.", "The empty d shell of Ca is projected on for the shares, and not for the counts.", "The d shells of Ca and La are wide enough to take in part of the neighbours' states, so their weight in the filled states and at the Fermi level can be too high.", "The f shell of La is empty in the free atom, so its count is mixed in from other states, and its weight in the filled states and at the Fermi level depends much on the projection."], "structure": {"cell": {"a": 7.208}, "sites": [["Ca", "4a", 0, 0, 0], ["La", "4c", 0.25, 0.25, 0.25], ["Ni", "16e", 0.6256, 0.6256, 0.6256]], "relaxed_in": "r²SCAN", "starting_structure": "a calculated one from the Open Quantum Materials Database"}, "values": {"filled_shells": {"La 5d": {"electrons_per_atom": 2.9, "centre_eV": -2.51, "lower_mark_eV": -4.4, "upper_mark_eV": -0.6}, "La 4f": {"electrons_per_atom": 0.3, "centre_eV": -1.73, "lower_mark_eV": -3.0, "upper_mark_eV": -0.6}, "Ni 3d": {"electrons_per_atom": 8.9, "centre_eV": -1.72, "lower_mark_eV": -2.9, "upper_mark_eV": -0.7}}, "states_at_the_fermi_level_per_eV_per_atom": 0.95, "mean_states_per_eV_per_atom_in_ranges_from_the_fermi_level": {"−1.5 to 0 eV": 1.85, "−0.3 to 0 eV": 0.95, "0 to 0.3 eV": 0.53, "0 to 1.5 eV": 0.66}, "shares_at_the_fermi_level_percent": {"Ni 3d": 64, "La 5d": 10, "Ca 3d": 4, "La 4f": 1, "the rest": 21}, "states_at_the_fermi_level_per_eV_per_atom_of_its_element": {"Ca 3d": 0.21, "La 5d": 0.55, "La 4f": 0.058, "Ni 3d": 0.92}}, "ground_state": {"method": "r²SCAN", "program": "our DFT code", "energy_above_hull_meV_per_atom": 12, "magnetic_order": "none"}, "notes_on_the_results": {"notes": ["Within 1.5 eV of the Fermi level the density of states, per eV and atom and averaged over about 0.1 eV, is highest (4.28) at −1.05 eV. It stays above half of that from −1.23 to −0.88 eV. Within 1.5 eV of the Fermi level it is lowest (0.23) at +0.40 eV."]}, "run_times": {"this_property": ["Our DFT code, r²SCAN single point with density of states, 2 runs (6 atoms, 9×9×9 k-mesh, 16×16×16 k-mesh for the density of states): 27 to 30 s each on 4 vCPUs (AMD EPYC).", "Of these, the runs added for the analysis of the shells (methods run: r²SCAN) used 1.8 vCPU-minutes.", "Of these, the runs added for the analysis of the Fermi level (methods run: r²SCAN) used 2.0 vCPU-minutes.", "A calculation may also rest on runs that weren't added for it."]}}